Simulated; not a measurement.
{"material": "amorphous La₀.₆Be₀.₄O₁.₃ on GaSb", "family": "amorphous insulators on silicon, germanium and other cubic channels", "design": {"channel": "GaSb", "host": "La", "guest": "Be", "share": 0.4, "nitrogen": 0}, "what": "one periodic stack of amorphous La₀.₆Be₀.₄O₁.₃ and GaSb(001), with two interfaces", "formula": "Be28Ga48La42O103Sb40", "method": "A stack is periodic, with two abrupt interfaces on GaSb(001), and has no native oxide, interlayer, hydrogen or fixed charge. Both of the channel's faces end in Ga. The insulator has just enough extra anions to take the electrons of the faces' cut bonds. The insulator was melted and quenched between the faces by the learned potential PET-MAD, with every mass set to 25 u, under restraints that keep the channel whole, its back bonds free of anions, the anions apart and the film unpolarised. Then r²SCAN relaxed it for up to about eight steps at one k-point, with the channel's inner planes held, and lined up the two sides by the potentials at their atoms. The insulator's edges are medians over 6 cells of the glass alone, which PET-MAD quenched and r²SCAN relaxed. They are from PBE0 with 1/ε∞ of exact exchange, in one snapshot of PET-MAD's zero-point and 300 K vibrations. The channel's edges are HSE06's at r²SCAN's lattice, with the valence edge raised as spin–orbit coupling raises r²SCAN's. The code is our DFT code, but for the channel's lattice and spin–orbit shift and the glass's ε∞, which are VASP's.", "check_against_measurements": {"summary": "This method failed its check, against internal photoemission from one group on 12 channels and photoemission from seven groups on silicon. Between channels, a change in the insulator's conduction edge over the channel's valence edge was 0.68 eV off (root mean square), where 0.5 was allowed and predicting no change gives 0.70. A change of insulator was 0.69 eV off for electrons, against 0.64, and 0.87 for holes, against 0.92. Without silica, both were about twice as far off as predicting no change. Against internal photoemission, the conduction edges of insulators other than silica lay 0.5 eV too low on silicon, on average, and 0.5 eV too high on germanium. Barriers for holes were 0.7 eV too high on average, and Al₂O₃'s and HfO₂'s on silicon 0.9 to 2.3 eV too high. Nine of the alloy channels weren't compared, SiGe among them. The channel's gap, which the barrier for electrons subtracts, is unchecked, as are the density, the permittivity and the bonds.", "properties": {}}, "caveats": ["The potential feels no long-range field, and it sets where the ions near the interface end up, and so the interface's dipole. Melting eight pairs again in r²SCAN moved their mean barriers by up to 0.7 eV, and the standard errors leave that out.", "A stack has a gap if r²SCAN gives it over 0.3 eV at its one k-point. The others are averaged in, and the mean is unsound if they are the majority.", "By our own rule, a cell is partly crystallised if its cations' strongest Bragg peak is over half a perfect crystal's. Glassy ones have 0.15 to 0.4 of it, and some lie between.", "The hybrid's gaps of these glasses can miss those of real films by about 2 eV either way. Silica's is 9.9 eV against a measured 8.9 (Afanas'ev and Stesmans, 2000)."], "this_stack": {"electron_barrier_ev": 2.545, "hole_barrier_ev": 2.683, "r2scan_gap_at_one_k_point_ev": 1.156}, "mean_of_all_stacks": {"electron_barrier_ev": 2.536, "hole_barrier_ev": 2.693, "percent_with_a_gap": 80.0}, "partly_crystallised": false, "strongest_bragg_peak_of_the_cations": 0.098, "mean_atom_of_the_channel_faces": {"bonds_to_insulator_anions": 2.062, "bonds_to_insulator_cations": 0.0, "bonds_along_the_face": 0.0, "share_with_under_four_bonds": 0.0}, "largest_force_left_ev_angstrom": 0.105, "quench_ps": 14.1, "structure_from_learned_potential": {"lattice_angstrom": [[12.272, 0.0, 0.0], [0.0, 12.272, 0.0], [0.0, 0.0, 33.365]], "sites_fractional": [["Ga", 0.9858, 0.986, 0.4614], ["Ga", 0.2998, 0.2921, 0.46], ["Ga", 0.0319, 0.519, 0.4597], ["Ga", 0.2231, 0.7265, 0.457], ["Ga", 0.5464, 0.0387, 0.4636], ["Ga", 0.7307, 0.2447, 0.4539], ["Ga", 0.4936, 0.4845, 0.463], ["Ga", 0.7808, 0.7891, 0.4673], ["Sb", 0.1414, 0.3808, 0.4144], ["Sb", 0.3899, 0.1311, 0.4159], ["Sb", 0.124, 0.8778, 0.4116], ["Sb", 0.3811, 0.6267, 0.4175], ["Sb", 0.621, 0.3817, 0.4104], ["Sb", 0.8812, 0.1297, 0.4156], ["Sb", 0.6363, 0.8831, 0.418], ["Sb", 0.8773, 0.6295, 0.4164], ["Ga", 0.007, 0.2548, 0.3692], ["Ga", 0.2548, 0.0046, 0.3684], ["Ga", 0.0, 0.7505, 0.3672], ["Ga", 0.2573, 0.5071, 0.3676], ["Ga", 0.5024, 0.2524, 0.3657], ["Ga", 0.7557, 0.0036, 0.3686], ["Ga", 0.505, 0.7553, 0.3706], ["Ga", 0.755, 0.5056, 0.3678], ["Sb", 0.125, 0.125, 0.3218], ["Sb", 0.375, 0.375, 0.3218], ["Sb", 0.125, 0.625, 0.3218], ["Sb", 0.375, 0.875, 0.3218], ["Sb", 0.625, 0.125, 0.3218], ["Sb", 0.875, 0.375, 0.3218], ["Sb", 0.625, 0.625, 0.3218], ["Sb", 0.875, 0.875, 0.3218], ["Ga", 0.0, 0.0, 0.2759], ["Ga", 0.25, 0.25, 0.2759], ["Ga", 0.0, 0.5, 0.2759], ["Ga", 0.25, 0.75, 0.2759], ["Ga", 0.5, 0.0, 0.2759], ["Ga", 0.75, 0.25, 0.2759], ["Ga", 0.5, 0.5, 0.2759], ["Ga", 0.75, 0.75, 0.2759], ["Sb", 0.125, 0.375, 0.2299], ["Sb", 0.375, 0.125, 0.2299], ["Sb", 0.125, 0.875, 0.2299], ["Sb", 0.375, 0.625, 0.2299], ["Sb", 0.625, 0.375, 0.2299], ["Sb", 0.875, 0.125, 0.2299], ["Sb", 0.625, 0.875, 0.2299], ["Sb", 0.875, 0.625, 0.2299], ["Ga", 0.0, 0.25, 0.1839], ["Ga", 0.25, 0.0, 0.1839], ["Ga", 0.0, 0.75, 0.1839], ["Ga", 0.25, 0.5, 0.1839], ["Ga", 0.5, 0.25, 0.1839], ["Ga", 0.75, 0.0, 0.1839], ["Ga", 0.5, 0.75, 0.1839], ["Ga", 0.75, 0.5, 0.1839], ["Sb", 0.125, 0.125, 0.1379], ["Sb", 0.375, 0.375, 0.1379], ["Sb", 0.125, 0.625, 0.1379], ["Sb", 0.375, 0.875, 0.1379], ["Sb", 0.625, 0.125, 0.1379], ["Sb", 0.875, 0.375, 0.1379], ["Sb", 0.625, 0.625, 0.1379], ["Sb", 0.875, 0.875, 0.1379], ["Ga", 0.0032, 0.9981, 0.0923], ["Ga", 0.2496, 0.246, 0.0901], ["Ga", 0.002, 0.5022, 0.0915], ["Ga", 0.2613, 0.7383, 0.0923], ["Ga", 0.5007, 0.0028, 0.0909], ["Ga", 0.7492, 0.2491, 0.0922], ["Ga", 0.4993, 0.5005, 0.0915], ["Ga", 0.7522, 0.7418, 0.0902], ["Sb", 0.1297, 0.3829, 0.0452], ["Sb", 0.3702, 0.1156, 0.0412], ["Sb", 0.1271, 0.8606, 0.0502], ["Sb", 0.4008, 0.6381, 0.0436], ["Sb", 0.6225, 0.3691, 0.0446], ["Sb", 0.8767, 0.1269, 0.047], ["Sb", 0.6213, 0.8698, 0.045], ["Sb", 0.8777, 0.6162, 0.0407], ["Ga", 0.9837, 0.2746, 0.0026], ["Ga", 0.2653, 0.9517, 0.0006], ["Ga", 0.9883, 0.7654, 0.9988], ["Ga", 0.2879, 0.4939, 0.0051], ["Ga", 0.47, 0.2694, 0.9978], ["Ga", 0.7814, 0.9608, 0.0056], ["Ga", 0.4909, 0.8342, 0.9824], ["Ga", 0.7739, 0.4614, 0.9982], ["La", 0.5312, 0.9539, 0.6232], ["O", 0.7931, 0.7293, 0.9299], ["O", 0.37, 0.1764, 0.791], ["O", 0.9653, 0.0682, 0.6455], ["La", 0.0255, 0.0113, 0.9547], ["O", 0.6311, 0.6556, 0.658], ["O", 0.6326, 0.451, 0.6935], ["O", 0.0495, 0.361, 0.9233], ["La", 0.8281, 0.302, 0.7994], ["Be", 0.1166, 0.5825, 0.5831], ["Be", 0.0667, 0.9821, 0.6558], ["O", 0.8721, 0.6419, 0.8247], ["La", 0.7209, 0.7341, 0.7892], ["O", 0.0089, 0.0037, 0.8821], ["Be", 0.7959, 0.6061, 0.9287], ["O", 0.0876, 0.5923, 0.7591], ["O", 0.5206, 0.0685, 0.8439], ["La", 0.038, 0.0987, 0.5771], ["O", 0.2268, 0.3584, 0.6597], ["Be", 0.5851, 0.5248, 0.6562], ["La", 0.0114, 0.1836, 0.7055], ["O", 0.7568, 0.4529, 0.8507], ["Be", 0.2358, 0.973, 0.5943], ["La", 0.3052, 0.5349, 0.6361], ["O", 0.3811, 0.9596, 0.8085], ["Be", 0.1129, 0.3601, 0.6363], ["Be", 0.8275, 0.5552, 0.853], ["O", 0.5851, 0.5158, 0.5061], ["O", 0.3819, 0.3851, 0.9808], ["La", 0.2688, 0.0332, 0.5035], ["O", 0.1186, 0.2644, 0.6006], ["La", 0.9958, 0.816, 0.7176], ["La", 0.7445, 0.0034, 0.7274], ["O", 0.9318, 0.251, 0.5475], ["La", 0.2373, 0.8052, 0.8115], ["Be", 0.5538, 0.9207, 0.5386], ["Be", 0.7816, 0.8666, 0.6463], ["Be", 0.4594, 0.1189, 0.689], ["O", 0.2353, 0.7202, 0.6267], ["Be", 0.5944, 0.4465, 0.7843], ["O", 0.5108, 0.8481, 0.8655], ["O", 0.9171, 0.175, 0.9189], ["La", 0.3702, 0.9934, 0.9095], ["O", 0.975, 0.3877, 0.8389], ["La", 0.5392, 0.2274, 0.7624], ["Be", 0.2261, 0.5562, 0.7647], ["O", 0.5215, 0.8199, 0.5638], ["O", 0.4846, 0.4324, 0.7542], ["Be", 0.8391, 0.073, 0.6298], ["O", 0.9088, 0.0709, 0.7468], ["O", 0.6038, 0.459, 0.6155], ["O", 0.0717, 0.0029, 0.5071], ["O", 0.7908, 0.3225, 0.4969], ["O", 0.2867, 0.6353, 0.7955], ["O", 0.8831, 0.5685, 0.8963], ["O", 0.5211, 0.9544, 0.9485], ["O", 0.7617, 0.8236, 0.6028], ["La", 0.9049, 0.6635, 0.6265], ["O", 0.9775, 0.4367, 0.5036], ["La", 0.9357, 0.4831, 0.7128], ["La", 0.9341, 0.7632, 0.8842], ["La", 0.5045, 0.2616, 0.8777], ["O", 0.3071, 0.8306, 0.8821], ["Be", 0.1298, 0.6024, 0.7148], ["La", 0.2693, 0.8706, 0.6708], ["O", 0.1132, 0.6928, 0.8657], ["O", 0.6893, 0.2008, 0.8888], ["O", 0.2476, 0.0789, 0.5656], ["La", 0.8967, 0.3761, 0.6081], ["O", 0.3166, 0.3732, 0.8711], ["O", 0.223, 0.5665, 0.5605], ["Be", 0.5028, 0.9325, 0.8279], ["O", 0.0391, 0.6387, 0.6862], ["O", 0.4778, 0.9791, 0.5077], ["La", 0.7036, 0.0493, 0.8388], ["Be", 0.703, 0.4959, 0.7277], ["O", 0.7074, 0.416, 0.7626], ["O", 0.8802, 0.1359, 0.8399], ["O", 0.8188, 0.7798, 0.6776], ["Be", 0.42, 0.768, 0.878], ["O", 0.052, 0.693, 0.5835], ["O", 0.4737, 0.8213, 0.6708], ["O", 0.9129, 0.8957, 0.9972], ["O", 0.3899, 0.3923, 0.4868], ["O", 0.1226, 0.1844, 0.8896], ["O", 0.449, 0.6033, 0.5854], ["O", 0.36, 0.0372, 0.6991], ["O", 0.8532, 0.5057, 0.6535], ["La", 0.181, 0.3788, 0.5466], ["Be", 0.9289, 0.1101, 0.8801], ["O", 0.5511, 0.7266, 0.9501], ["La", 0.7161, 0.1778, 0.9529], ["La", 0.2972, 0.1937, 0.6252], ["La", 0.7797, 0.5315, 0.5058], ["O", 0.7051, 0.1434, 0.7797], ["Be", 0.3964, 0.0875, 0.8263], ["O", 0.0787, 0.4759, 0.6051], ["Be", 0.6292, 0.4611, 0.8465], ["La", 0.4773, 0.9016, 0.7401], ["O", 0.849, 0.0242, 0.5809], ["O", 0.7659, 0.6058, 0.7278], ["O", 0.2504, 0.5341, 0.9524], ["Be", 0.5139, 0.4627, 0.7109], ["La", 0.3371, 0.749, 0.5652], ["O", 0.1733, 0.0289, 0.6323], ["La", 0.495, 0.4149, 0.5585], ["O", 0.0558, 0.8469, 0.6469], ["O", 0.5745, 0.3497, 0.8194], ["La", 0.874, 0.3747, 0.9017], ["O", 0.2115, 0.9992, 0.9517], ["O", 0.4845, 0.1285, 0.6389], ["O", 0.1371, 0.0693, 0.8212], ["O", 0.7879, 0.2028, 0.6247], ["O", 0.8561, 0.3394, 0.9788], ["Be", 0.1223, 0.786, 0.6111], ["O", 0.7391, 0.7147, 0.5117], ["O", 0.242, 0.5494, 0.7149], ["O", 0.341, 0.8347, 0.9771], ["O", 0.6516, 0.9806, 0.5598], ["O", 0.7601, 0.9994, 0.9517], ["Be", 0.9121, 0.3276, 0.5122], ["O", 0.3343, 0.3563, 0.5866], ["O", 0.1015, 0.9824, 0.7041], ["O", 0.6012, 0.9072, 0.7954], ["O", 0.8401, 0.8576, 0.7626], ["O", 0.3521, 0.9236, 0.6073], ["O", 0.565, 0.0685, 0.7138], ["O", 0.105, 0.6433, 0.4781], ["La", 0.2295, 0.3454, 0.9307], ["La", 0.6307, 0.6671, 0.5817], ["La", 0.062, 0.5426, 0.8249], ["O", 0.231, 0.2249, 0.5018], ["O", 0.6475, 0.1412, 0.4813], ["O", 0.9003, 0.8728, 0.4826], ["O", 0.5904, 0.5539, 0.8126], ["Be", 0.7603, 0.9341, 0.5785], ["Be", 0.5628, 0.741, 0.682], ["La", 0.6617, 0.8543, 0.9147], ["La", 0.0565, 0.8008, 0.5235], ["O", 0.597, 0.2604, 0.5754], ["O", 0.2456, 0.8123, 0.5021], ["La", 0.6147, 0.2796, 0.644], ["O", 0.81, 0.5507, 0.571], ["O", 0.6289, 0.7718, 0.7211], ["O", 0.4063, 0.645, 0.8868], ["O", 0.7249, 0.5173, 0.9495], ["La", 0.2939, 0.3557, 0.725], ["La", 0.2317, 0.0383, 0.7547], ["La", 0.7341, 0.163, 0.5487], ["O", 0.7973, 0.8776, 0.8547], ["O", 0.4469, 0.2494, 0.6996], ["La", 0.2196, 0.7095, 0.9257], ["O", 0.5497, 0.4555, 0.8853], ["La", 0.9555, 0.9772, 0.8046], ["La", 0.5082, 0.5513, 0.939], ["O", 0.0818, 0.8609, 0.7804], ["O", 0.0756, 0.1943, 0.9692], ["O", 0.9349, 0.3222, 0.7462], ["O", 0.7555, 0.9874, 0.6545], ["La", 0.403, 0.517, 0.8293], ["Be", 0.1062, 0.0788, 0.8656], ["La", 0.2113, 0.2565, 0.8254], ["O", 0.2962, 0.8473, 0.7413], ["O", 0.4544, 0.5103, 0.6749], ["Be", 0.0406, 0.2288, 0.9236], ["O", 0.0467, 0.7794, 0.9474], ["O", 0.1737, 0.2149, 0.7431], ["O", 0.1585, 0.8759, 0.5762], ["O", 0.0071, 0.346, 0.6644], ["Be", 0.7254, 0.6983, 0.6973], ["O", 0.2303, 0.436, 0.789], ["O", 0.5276, 0.2267, 0.9493], ["O", 0.3406, 0.1404, 0.867]]}, "structure_after_r2scan": {"lattice_angstrom": [[12.272, 0.0, 0.0], [0.0, 12.272, 0.0], [0.0, 0.0, 33.365]], "sites_fractional": [["Ga", 0.979, 0.9826, 0.4595], ["Ga", 0.291, 0.2882, 0.4595], ["Ga", 0.0238, 0.5162, 0.459], ["Ga", 0.2139, 0.7258, 0.4561], ["Ga", 0.5348, 0.0343, 0.4627], ["Ga", 0.723, 0.2387, 0.4534], ["Ga", 0.4879, 0.4818, 0.4626], ["Ga", 0.7759, 0.7824, 0.4644], ["Sb", 0.1385, 0.382, 0.4139], ["Sb", 0.3844, 0.1307, 0.4148], ["Sb", 0.1204, 0.8774, 0.4102], ["Sb", 0.3768, 0.6272, 0.4184], ["Sb", 0.6181, 0.3805, 0.4103], ["Sb", 0.8771, 0.1292, 0.415], ["Sb", 0.6321, 0.8826, 0.4176], ["Sb", 0.8741, 0.6268, 0.4148], ["Ga", 0.0061, 0.2543, 0.3693], ["Ga", 0.2535, 0.0035, 0.3682], ["Ga", 0.9979, 0.7486, 0.3667], ["Ga", 0.2571, 0.5071, 0.3677], ["Ga", 0.5004, 0.2511, 0.3656], ["Ga", 0.7532, 0.0018, 0.3684], ["Ga", 0.5032, 0.7542, 0.3708], ["Ga", 0.7527, 0.5033, 0.3674], ["Sb", 0.125, 0.125, 0.3218], ["Sb", 0.375, 0.375, 0.3218], ["Sb", 0.125, 0.625, 0.3218], ["Sb", 0.375, 0.875, 0.3218], ["Sb", 0.625, 0.125, 0.3218], ["Sb", 0.875, 0.375, 0.3218], ["Sb", 0.625, 0.625, 0.3218], ["Sb", 0.875, 0.875, 0.3218], ["Ga", 0.0, 0.0, 0.2759], ["Ga", 0.25, 0.25, 0.2759], ["Ga", 0.0, 0.5, 0.2759], ["Ga", 0.25, 0.75, 0.2759], ["Ga", 0.5, 0.0, 0.2759], ["Ga", 0.75, 0.25, 0.2759], ["Ga", 0.5, 0.5, 0.2759], ["Ga", 0.75, 0.75, 0.2759], ["Sb", 0.125, 0.375, 0.2299], ["Sb", 0.375, 0.125, 0.2299], ["Sb", 0.125, 0.875, 0.2299], ["Sb", 0.375, 0.625, 0.2299], ["Sb", 0.625, 0.375, 0.2299], ["Sb", 0.875, 0.125, 0.2299], ["Sb", 0.625, 0.875, 0.2299], ["Sb", 0.875, 0.625, 0.2299], ["Ga", 0.0, 0.25, 0.1839], ["Ga", 0.25, 0.0, 0.1839], ["Ga", 0.0, 0.75, 0.1839], ["Ga", 0.25, 0.5, 0.1839], ["Ga", 0.5, 0.25, 0.1839], ["Ga", 0.75, 0.0, 0.1839], ["Ga", 0.5, 0.75, 0.1839], ["Ga", 0.75, 0.5, 0.1839], ["Sb", 0.125, 0.125, 0.1379], ["Sb", 0.375, 0.375, 0.1379], ["Sb", 0.125, 0.625, 0.1379], ["Sb", 0.375, 0.875, 0.1379], ["Sb", 0.625, 0.125, 0.1379], ["Sb", 0.875, 0.375, 0.1379], ["Sb", 0.625, 0.625, 0.1379], ["Sb", 0.875, 0.875, 0.1379], ["Ga", 0.0002, 0.0004, 0.0926], ["Ga", 0.2472, 0.247, 0.0905], ["Ga", 0.9984, 0.5054, 0.0915], ["Ga", 0.2573, 0.7417, 0.0929], ["Ga", 0.499, 0.0041, 0.0909], ["Ga", 0.7466, 0.2511, 0.0925], ["Ga", 0.4987, 0.5015, 0.092], ["Ga", 0.7478, 0.7447, 0.09], ["Sb", 0.1236, 0.382, 0.0461], ["Sb", 0.364, 0.1146, 0.0419], ["Sb", 0.119, 0.8605, 0.051], ["Sb", 0.3952, 0.6392, 0.0454], ["Sb", 0.6155, 0.3664, 0.0451], ["Sb", 0.8724, 0.1273, 0.0475], ["Sb", 0.6137, 0.8684, 0.0451], ["Sb", 0.8706, 0.6172, 0.0407], ["Ga", 0.9756, 0.2758, 0.0025], ["Ga", 0.2558, 0.952, 0.0018], ["Ga", 0.9768, 0.7709, 0.9994], ["Ga", 0.281, 0.4937, 0.0078], ["Ga", 0.4616, 0.269, 0.9984], ["Ga", 0.7721, 0.9644, 0.0064], ["Ga", 0.4721, 0.8251, 0.9844], ["Ga", 0.7645, 0.4608, 0.9989], ["La", 0.5101, 0.9484, 0.6227], ["O", 0.7747, 0.725, 0.9322], ["O", 0.3538, 0.1679, 0.7906], ["O", 0.9418, 0.058, 0.6457], ["La", 0.0188, 0.0172, 0.9536], ["O", 0.6081, 0.6517, 0.6575], ["O", 0.6087, 0.4459, 0.6927], ["O", 0.0408, 0.3609, 0.9149], ["La", 0.7989, 0.2989, 0.8001], ["Be", 0.0948, 0.574, 0.5822], ["Be", 0.0438, 0.9726, 0.6555], ["O", 0.8482, 0.6425, 0.8262], ["La", 0.6961, 0.7229, 0.7898], ["O", 0.9876, 0.9953, 0.8822], ["Be", 0.78, 0.6022, 0.93], ["O", 0.062, 0.5719, 0.7611], ["O", 0.5021, 0.058, 0.8462], ["La", 0.0179, 0.0909, 0.5774], ["O", 0.2034, 0.3523, 0.6611], ["Be", 0.5604, 0.5215, 0.656], ["La", 0.9863, 0.1762, 0.7046], ["O", 0.7339, 0.4535, 0.852], ["Be", 0.214, 0.9669, 0.5939], ["La", 0.2823, 0.526, 0.6355], ["O", 0.3633, 0.9514, 0.8096], ["Be", 0.0895, 0.3542, 0.6377], ["Be", 0.8079, 0.5533, 0.8541], ["O", 0.5718, 0.5155, 0.5074], ["O", 0.3764, 0.3878, 0.9829], ["La", 0.2563, 0.0306, 0.5046], ["O", 0.0959, 0.2559, 0.6034], ["La", 0.9724, 0.8115, 0.718], ["La", 0.7212, 0.989, 0.7266], ["O", 0.9246, 0.2497, 0.5472], ["La", 0.2143, 0.8032, 0.8125], ["Be", 0.5358, 0.9139, 0.5373], ["Be", 0.7591, 0.8603, 0.6452], ["Be", 0.4389, 0.1132, 0.6878], ["O", 0.2127, 0.7114, 0.6256], ["Be", 0.5708, 0.4428, 0.7841], ["O", 0.4918, 0.8414, 0.8678], ["O", 0.9048, 0.1743, 0.9188], ["La", 0.3593, 0.988, 0.9089], ["O", 0.9435, 0.3893, 0.8368], ["La", 0.5202, 0.2227, 0.7606], ["Be", 0.2013, 0.5447, 0.7673], ["O", 0.5027, 0.8116, 0.5616], ["O", 0.4625, 0.4275, 0.7542], ["Be", 0.8168, 0.0658, 0.6291], ["O", 0.8885, 0.0539, 0.7442], ["O", 0.5782, 0.4569, 0.6149], ["O", 0.0577, 0.0004, 0.5066], ["O", 0.7797, 0.3153, 0.497], ["O", 0.2536, 0.6277, 0.799], ["O", 0.8663, 0.5661, 0.897], ["O", 0.5018, 0.9478, 0.9519], ["O", 0.7423, 0.8162, 0.6019], ["La", 0.8861, 0.6601, 0.6271], ["O", 0.9671, 0.4318, 0.5019], ["La", 0.9099, 0.4743, 0.714], ["La", 0.9147, 0.7633, 0.8857], ["La", 0.4878, 0.256, 0.8773], ["O", 0.2871, 0.8267, 0.8833], ["Be", 0.1055, 0.5919, 0.7175], ["La", 0.247, 0.8629, 0.6701], ["O", 0.0914, 0.6913, 0.8681], ["O", 0.6739, 0.1993, 0.8881], ["O", 0.2266, 0.075, 0.5661], ["La", 0.873, 0.3711, 0.6088], ["O", 0.3001, 0.3659, 0.8737], ["O", 0.1998, 0.5534, 0.5593], ["Be", 0.4844, 0.9227, 0.8292], ["O", 0.0166, 0.6334, 0.6891], ["O", 0.4627, 0.9748, 0.5061], ["La", 0.6847, 0.0428, 0.8383], ["Be", 0.6786, 0.4927, 0.7267], ["O", 0.6839, 0.4151, 0.7621], ["O", 0.8625, 0.1315, 0.8398], ["O", 0.795, 0.7771, 0.6778], ["Be", 0.3992, 0.7624, 0.8793], ["O", 0.0309, 0.6853, 0.582], ["O", 0.4501, 0.8166, 0.6707], ["O", 0.9044, 0.9022, 0.9959], ["O", 0.3871, 0.3846, 0.4843], ["O", 0.105, 0.17, 0.8886], ["O", 0.4254, 0.5956, 0.5839], ["O", 0.3356, 0.0352, 0.6963], ["O", 0.8304, 0.5027, 0.6538], ["La", 0.154, 0.3661, 0.548], ["Be", 0.9111, 0.1061, 0.8802], ["O", 0.5325, 0.7198, 0.9518], ["La", 0.7007, 0.179, 0.9524], ["La", 0.2742, 0.1855, 0.6277], ["La", 0.7669, 0.5259, 0.5056], ["O", 0.6834, 0.1353, 0.7786], ["Be", 0.3795, 0.0795, 0.8263], ["O", 0.0581, 0.47, 0.6064], ["Be", 0.6075, 0.4582, 0.8464], ["La", 0.4552, 0.8958, 0.7405], ["O", 0.8284, 0.0181, 0.5804], ["O", 0.7418, 0.602, 0.7274], ["O", 0.2393, 0.5326, 0.9555], ["Be", 0.4903, 0.4582, 0.7106], ["La", 0.3173, 0.7429, 0.5647], ["O", 0.1497, 0.0201, 0.6318], ["La", 0.4699, 0.4085, 0.557], ["O", 0.0329, 0.8375, 0.6458], ["O", 0.5574, 0.3446, 0.8191], ["La", 0.8568, 0.3733, 0.9014], ["O", 0.2039, 0.0039, 0.9534], ["O", 0.4659, 0.123, 0.638], ["O", 0.1192, 0.0552, 0.8205], ["O", 0.7671, 0.1972, 0.6242], ["O", 0.8504, 0.3425, 0.9792], ["Be", 0.1003, 0.7787, 0.6098], ["O", 0.7376, 0.7091, 0.5092], ["O", 0.2189, 0.5414, 0.7179], ["O", 0.3219, 0.8277, 0.9798], ["O", 0.6321, 0.975, 0.5589], ["O", 0.7398, 0.0007, 0.9534], ["Be", 0.901, 0.3232, 0.5115], ["O", 0.3134, 0.346, 0.5873], ["O", 0.0816, 0.9727, 0.7035], ["O", 0.5791, 0.8955, 0.7963], ["O", 0.8148, 0.8496, 0.7641], ["O", 0.3303, 0.9171, 0.6061], ["O", 0.5415, 0.0608, 0.7136], ["O", 0.096, 0.6417, 0.4763], ["La", 0.2149, 0.3451, 0.9343], ["La", 0.609, 0.656, 0.5813], ["La", 0.0435, 0.5387, 0.8279], ["O", 0.2207, 0.223, 0.5012], ["O", 0.6377, 0.1353, 0.4798], ["O", 0.8935, 0.8684, 0.4792], ["O", 0.567, 0.5504, 0.8125], ["Be", 0.7398, 0.9274, 0.5778], ["Be", 0.5392, 0.7362, 0.6817], ["La", 0.6444, 0.851, 0.9173], ["La", 0.0413, 0.7951, 0.5221], ["O", 0.5807, 0.2595, 0.5736], ["O", 0.2325, 0.8092, 0.502], ["La", 0.592, 0.2767, 0.6425], ["O", 0.7905, 0.542, 0.5709], ["O", 0.6058, 0.768, 0.7206], ["O", 0.3837, 0.6397, 0.8875], ["O", 0.7115, 0.511, 0.9503], ["La", 0.2722, 0.3499, 0.7262], ["La", 0.2118, 0.0354, 0.7533], ["La", 0.7158, 0.1583, 0.5484], ["O", 0.7743, 0.877, 0.8586], ["O", 0.4259, 0.2443, 0.6983], ["La", 0.2012, 0.7058, 0.9269], ["O", 0.5285, 0.4511, 0.885], ["La", 0.9339, 0.9705, 0.8039], ["La", 0.4892, 0.5442, 0.9392], ["O", 0.0544, 0.8452, 0.7816], ["O", 0.0683, 0.206, 0.9667], ["O", 0.8964, 0.3086, 0.7436], ["O", 0.7297, 0.9809, 0.653], ["La", 0.3794, 0.5121, 0.8308], ["Be", 0.0863, 0.0658, 0.8644], ["La", 0.1961, 0.247, 0.8281], ["O", 0.2739, 0.8431, 0.7414], ["O", 0.4313, 0.5108, 0.6754], ["Be", 0.0282, 0.2295, 0.9203], ["O", 0.0324, 0.7797, 0.948], ["O", 0.1488, 0.2097, 0.7424], ["O", 0.1366, 0.87, 0.5757], ["O", 0.9831, 0.3414, 0.6654], ["Be", 0.7022, 0.6948, 0.6971], ["O", 0.2143, 0.4249, 0.7914], ["O", 0.5112, 0.2248, 0.9489], ["O", 0.3233, 0.1342, 0.8664]]}, "definitions": "The barrier for holes is the channel's valence edge less the insulator's, and that for electrons is the insulator's conduction edge less the channel's. By our own rule, the glass's valence edge passes over one filled level for every 20 anions, which in oxides usually puts it 0.2 to 0.7 eV under the highest, and with nitrogen can put it further. Its conduction edge passes over up to as many empty levels that are spread over fewer than ten atoms.", "run_times": ["r²SCAN and HSE06 on the channel's crystal in our DFT code (8 atoms): 64 s on 16 vCPUs (AMD EPYC).", "melt, quench and vibrations of the glass with PET-MAD, 6 runs (108 atoms): 2,262 to 2,686 s each on 4 vCPUs (AMD EPYC).", "r²SCAN relaxation of the glass in our DFT code, 6 runs (108 atoms): 210 to 685 s each on 16 vCPUs (AMD EPYC, Intel Xeon).", "levels of the glass in our DFT code, once with HSE06 and twice with dielectric-dependent PBE0, 6 runs (108 atoms): 259 to 440 s each on 16 vCPUs (AMD EPYC, Intel Xeon).", "melt and quench of the insulator on the channel with PET-MAD, 10 runs (261 atoms): 634 to 1,539 s each on 16 vCPUs (AMD EPYC, Intel Xeon).", "r²SCAN relaxation of the stack in our DFT code, 10 runs (261 atoms): 400 to 1,445 s each on 16 vCPUs (AMD EPYC, Intel Xeon)."]}